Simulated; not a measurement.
{"formula": "SrPd", "space_group": "Cmcm", "property": "phonon spectrum", "method": {"name": "harmonic phonons by finite displacements in r²SCAN", "program": "The DFT code for the forces and phonopy 4.13 for the interpolation, with our own scripts for the force constants and sums", "known_error": "In our tests on crystals that r²SCAN makes metals without moments, the entropy at 298 K was typically 2% from the measured one and at worst 13% too low (13 crystals), the highest optical frequency at Γ, without any longitudinal shift, typically 4% and at worst 14% (14), and the zone's boundary wasn't tested."}, "notes": ["The force constants are from frozen waves at 12 distinct wavevectors, on a superlattice that is at least 12 Å across.", "The electrons are smeared by 0.15 eV, which weakens any anomaly that comes from the Fermi surface.", "The sums over the modes are given whether or not the crystal survives to each temperature, and leave out anharmonicity, thermal expansion and the electrons' part.", "The k-points can move a metal's low modes far: in our tests a denser mesh raised one by half in one metal, and made a large imaginary one real in another.", "An instability that the Fermi surface causes between the calculated wavevectors could be missed, as could a weak one to a uniform strain.", "The Debye temperature is that of a Debye spectrum with the same mean frequency, and can lie far from the usual one, which rests on the sound waves.", "The dispersion's lines are in the reciprocal axes of the conventional cell, and run from Γ up to the wave that doubles the primitive cell. A point with * is interpolated, which is least sure for the lowest branches, and can make a real mode imaginary.", "Wavevectors q are in the reciprocal axes of the conventional cell. After ≡ comes the shortest equivalent one."], "caution": "Some of these results are doubtful; see the notes after them.", "values": {"has_imaginary_modes": false, "highest_frequency_cm-1": 151, "optical_frequencies_at_gamma_cm-1": [80, 93, 97, 100, 101, 109, 113, 139, 143], "frequencies_at_zone_boundary_cm-1": {"q = (1, 0, 0) ≡ (0, 1, 0)": [46, 46, 64, 66, 75, 97, 98, 107, 119, 120, 121, 142], "q = (1/2, 1/2, 0)": [57, 62, 73, 74, 84, 85, 100, 101, 109, 134, 138, 139], "q = (1/2, 1/2, 1/2)": [61, 61, 64, 64, 89, 89, 102, 102, 121, 121, 140, 140], "q = (1, 0, 1/2) ≡ (0, 1, 1/2)": [61, 61, 72, 72, 73, 73, 100, 100, 122, 122, 149, 149], "q = (0, 0, 1/2)": [65, 65, 68, 68, 96, 96, 105, 105, 112, 112, 134, 134]}, "dispersion_cm-1": {"(ζ, 0, 0)": {"ζ = 0": [0, 0, 0, 80, 93, 97, 100, 101, 109, 113, 139, 143], "ζ = 1/4*": [35, 40, 57, 83, 87, 88, 89, 103, 121, 122, 138, 140], "ζ = 1/2": [57, 62, 68, 83, 85, 85, 88, 100, 119, 125, 135, 145], "ζ = 3/4*": [52, 54, 58, 83, 84, 96, 99, 101, 115, 116, 133, 140], "ζ = 1": [46, 46, 64, 66, 75, 97, 98, 107, 119, 120, 121, 142]}, "(0, ζ, 0)": {"ζ = 0": [0, 0, 0, 80, 93, 97, 100, 101, 109, 113, 139, 143], "ζ = 1/4*": [14, 16, 24, 79, 90, 97, 102, 102, 106, 116, 137, 143], "ζ = 1/2": [27, 30, 44, 75, 84, 98, 102, 105, 107, 119, 133, 142], "ζ = 3/4*": [39, 41, 60, 69, 78, 98, 98, 107, 113, 121, 127, 142], "ζ = 1": [46, 46, 64, 66, 75, 97, 98, 107, 119, 120, 121, 142]}, "(0, 0, ζ)": {"ζ = 0": [0, 0, 0, 80, 93, 97, 100, 101, 109, 113, 139, 143], "ζ = 1/8*": [19, 20, 29, 81, 93, 94, 101, 107, 107, 113, 138, 142], "ζ = 1/4*": [37, 39, 54, 83, 92, 93, 103, 104, 111, 114, 135, 139], "ζ = 3/8*": [53, 55, 67, 79, 93, 95, 102, 106, 109, 116, 133, 136], "ζ = 1/2": [65, 65, 68, 68, 96, 96, 105, 105, 112, 112, 134, 134]}}, "density_of_states": {"bin_width_cm-1": 10, "percent_of_modes": [0, 0, 1, 2, 3, 8, 10, 8, 12, 12, 10, 8, 8, 10, 6, 0]}, "mean_frequency_cm-1": 95, "mean_frequency_by_element_cm-1": {"Sr": 102, "Pd": 87}, "debye_temperature_of_the_mean_frequency_K": 181, "widest_gap_cm-1": 0, "zero_point_energy_meV_per_atom": 17.6, "vibrational_free_energy_meV_per_atom": {"50 K": 16, "100 K": 9, "200 K": -22, "298 K": -64, "600 K": -239, "1000 K": -531}, "vibrational_entropy_J_per_K_mol_atoms": {"50 K": 8.2, "100 K": 20.7, "200 K": 36.5, "298 K": 46.2, "600 K": 63.5, "1000 K": 76.2}, "isochoric_heat_capacity_J_per_K_mol_atoms": {"50 K": 14.1, "100 K": 21.2, "200 K": 23.9, "298 K": 24.5, "600 K": 24.8, "1000 K": 24.9}, "isochoric_specific_heat_at_298_K_J_per_g_K": 0.252, "mean_on_site_force_constant_N_per_m": {"Sr": 58, "Pd": 53}, "rms_displacement_along_one_axis_at_298_K_Å": {"Sr": 0.111, "Pd": 0.121}, "rms_displacement_along_one_axis_at_0_K_Å": {"Sr": 0.046, "Pd": 0.046}, "rms_displacement_by_axis_at_298_K_Å": {"Sr": {"a": 0.11, "b": 0.109, "c": 0.114}, "Pd": {"a": 0.123, "b": 0.127, "c": 0.113}}}, "structure": {"cell": {"a": 4.244, "b": 11.335, "c": 4.514}, "sites": [["Sr", "4c", 0, 0.139, 0.25], ["Pd", "4c", 0, 0.429, 0.25]], "relaxed_in": "r²SCAN", "starting_structure": "a calculated one from the Materials Project"}, "ground_state": {"method": "r²SCAN", "program": "dft", "energy_above_hull_meV_per_atom": 0, "magnetic_order": "none"}, "notes_on_the_results": {"notes": ["The zone's boundary is listed only where a wave doubles the cell. The softest mode there has 70% of its kinetic energy on Pd and 30% on Sr, and moves the atoms mostly along a. Pd moves furthest.", "The spectrum has no gap wider than 6 cm⁻¹.", "It's calculated as a metal, without LO–TO splitting, so if the real crystal has a gap, the top of each band of modes may be too low."]}, "run_times": {"this_property": ["r²SCAN single point (4 atoms, 1,536 k-points): 20 s on 4 vCPUs (AMD EPYC).", "r²SCAN single point, 42 runs: from 16 s (4 atoms, 1,536 k-points) to 2.4 min (16 atoms, 384 k-points) on 16 vCPUs, summing to 44 min.", "phonopy, phonon spectrum and thermal properties from given force constants (4 atoms): 1 s on 4 vCPUs (Intel Xeon).", "phonopy, phonon density of states from given force constants (4 atoms): 1 s on 4 vCPUs (Intel Xeon).", "phonopy, phonon dispersion from given force constants (4 atoms): 2 s on 4 vCPUs (Intel Xeon).", "Together these used 12 vCPU-hours."]}}